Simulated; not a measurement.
{"film": "amorphous sp²-bonded BN", "guest": "Tl", "charge": "+1", "method": "Plane-wave PAW DFT in our DFT code, at Γ, in fixed periodic cells with one added atom of the guest. Many starts were proposed by a learned potential, and r²SCAN found every structure here, with a cutoff of 330 eV, coarse grids and a held total spin. Energies are single points at those structures, with a free spin and the program's search for lower electronic states, in r²SCAN, r²SCAN+rVV10 and PBEsol at 570 eV, and in HSE06 and DD-PBE0 at 510 eV. (The cutoffs are smooth, and the program's warnings quote their upper ends, 10% higher.) Another method may prefer another site, spin or path than r²SCAN's. DD-PBE0 is PBE0 with 1/ε∞ of exact exchange, here 0.27. A full shell with a wide gap was tested for a magnetic state only in r²SCAN. There is no spin–orbit coupling, and no thermal or zero-point term. A cell's highest filled and lowest empty Kohn–Sham levels are given where they lie at the guest, shifted for its images, which can put them outside the gap.", "cells": "The film is modelled by 5 periodic cells, with no surface, which were chosen from 12 for a low energy and a wide gap. Each was built from chosen groups, with no dangling bond, by Wooten, Winer and Weaire's bond switching on our own rough springs, at a chosen 2.1 g/cm³, so its chemistry is assumed, and a deposited film has more defects. The learned potential PET-MAD-S 1.6 then relaxed each, with or without a brief anneal, and kept whichever of 20 or more local disturbances lowered it, and r²SCAN+rVV10 relaxed it to zero stress. This record uses 3 of them.", "check_against_measurements": "This film and charge haven't been checked. In the method's main check, which it missed, singly charged ions' barriers in SiO₂ and As₂Se₃ were about a quarter too low. Six looser comparisons were from 56% too low to 31% too high, and four disputed or doubtful measurements were missed by factors of 2 to 9.", "known_errors": "Cells' barriers scatter by a median 21% of their mean. A missed chain leaves a barrier too high, and a missed site too low. Searched twice as hard from another seed, 11 barriers under 2.8 eV moved by a mean of 7% (37% at worst). Higher ones are usually too high: 11 moved by a mean of 12% (39% at worst), mostly downwards. The RPA, at r²SCAN's structures, differed from 113 full shells' barriers by a mean of 4%, and VASP's r²SCAN from 14 barriers by 1%. In cells four times as large, 9 barriers at charge +1 moved by a mean of 1.4%, and 3 other saddles weren't found again. Real films have rarer and deeper traps, and other defects, than a few small cells do.", "film_alone": {"atoms_in_a_cell": {"B": 66, "N": 66}, "density_g_per_cm3": 2.14, "r²SCAN_permittivity_at_Γ_as_a_median_of_three_cells": {"static": 5.74, "optical": 3.69}, "gap_at_Γ_eV": {"r²SCAN": 2.53, "r²SCAN+rVV10": 2.5, "PBEsol": 1.99, "HSE06": 3.39, "DD-PBE0": 4.33}, "flaws_summed_over_these_cells": {"B with 4 bonds": 2}}, "definitions": "A cell's barrier is the highest top on the lowest chain of hops found that takes the guest from its lowest site to a site at least 10 Å away, and counts from the lowest site. The search, in r²SCAN, pulled the guest from the low sites in many directions, ran elastic bands between some of them, converged the saddles that mattered, and relaxed to both sides of each. The other methods were run only at the first site and r²SCAN's one or two highest tops, so they can miss their own highest. It's that atom's own barrier, with no field and no other defect. The charge is the whole cell's, and the barrier has no correction for its images. The film's strain energy is that of its atoms as they stand, with the guest taken away, over the untouched film. Its lasting change compares the last site with the first, each emptied and relaxed. Two of the film's atoms count as bonded up to 0.33 Å over their covalent radii's sum, unless both are Si, Ge, B or P and they share two or more N, O or C neighbours. A bond is listed as broken or made only if their distance also changes by over 0.5 Å, and a metal's contacts with metals, Si or Ge aren't listed.", "this_charge's_mean_energy_over_the_stablest_at_mid-gap_eV": {"r²SCAN": 0.0, "HSE06": 0.0}, "mean_barrier_eV": {"r²SCAN": 4.68, "r²SCAN+rVV10": 4.67, "PBEsol": 4.06, "HSE06": 4.63, "DD-PBE0": 4.66}, "methods_spread_percent_of_r²SCAN's": 13, "methods_agree_on_the_cells'_order": true, "rates": {"about": "log₁₀ of the rate a second of such a move, from each method's mean barrier, with an assumed prefactor of 10¹³ a second, no field, and the film and the charge unchanged. An error of 0.2 eV is 1.5 powers of ten at 400 °C.", "100 °C": {"r²SCAN": -50.2, "r²SCAN+rVV10": -50.1, "PBEsol": -41.8, "HSE06": -49.5, "DD-PBE0": -49.9, "r²SCAN's_slowest_and_fastest_cells": [-66.1, -26.9]}, "400 °C": {"r²SCAN": -22.0, "r²SCAN+rVV10": -22.0, "PBEsol": -17.4, "HSE06": -21.7, "DD-PBE0": -21.9, "r²SCAN's_slowest_and_fastest_cells": [-30.9, -9.1]}}, "by_cell": {"cell 1": {"search": "7 paths that a learned potential proposed, 243 pulls and 9 bands met 66 sites and 35 converged saddles, in 17,189 force calls, of which the last 4,834 gained little or nothing.", "barrier_eV": {"r²SCAN+rVV10": 5.84, "PBEsol": 5.12, "HSE06": 5.82, "DD-PBE0": 5.87}, "r²SCAN": {"lowest_site": {"film's_bonds_changed": {"broken": {"B–N": 2}, "made": {"B–N": 3}}, "neighbours_Å": "N 2.70", "guest's_Bader_charge_e": 0.73, "cell's_moment_μB": 0, "film's_strain_energy_eV": -0.44, "atoms_within_3.6_Å_of_the_guest_xyz": "N 0.68 2.61 -0.08; N 1.84 0.52 -2.17; N -0.83 2.30 1.80; N -0.34 1.99 -2.36; B 2.86 0.51 -1.13; B -0.05 3.01 -1.32; B -2.37 -0.09 2.31; N -2.86 0.96 1.46; B -2.18 2.20 1.36; N 1.80 -2.03 -2.04; B 1.02 1.52 -2.89; B 2.15 2.68 -0.01; B 0.11 3.24 1.21; N 3.08 1.59 -0.22; N -1.30 0.27 3.21; B -3.42 0.70 0.17; B 2.82 -1.89 -0.98; N -3.46 -0.71 -0.10; N -2.27 -2.18 -1.68; B 1.97 -0.80 -2.90"}, "highest_top": {"distance_from_the_lowest_site_Å": 5.7, "film's_bonds_changed_since_then": {"broken": {"B–N": 1}, "made": {"B–N": 1}}, "neighbours_Å": "B 2.40, N 2.44, N 2.50, N 2.50, B 2.56, B 2.58, B 2.62, B 2.64, N 2.71", "guest's_Bader_charge_e": 0.63, "cell's_moment_μB": 0, "highest_filled_level": {"over_the_film's_valence_edge_eV": -0.25, "share_on_the_guest": 0.26}, "film's_strain_energy_eV": 1.56, "atoms_within_3.6_Å_of_the_guest_xyz": "B 1.85 0.02 -1.52; N 1.11 1.96 0.95; N -0.96 -1.67 1.59; N -2.34 0.43 0.77; B -1.61 1.76 0.93; B -0.03 -1.60 -2.02; B -1.81 -0.45 1.84; B -0.70 -2.51 0.40; B 0.38 2.63 -0.07; N 1.45 -1.43 -1.73; N -0.99 -2.27 -1.08; N 2.72 0.46 -0.40; N 1.23 1.00 -2.37; N -1.07 2.67 -0.13; B 2.49 1.66 0.55; N -0.92 2.12 2.22; B 0.09 0.60 -3.17; N -0.48 -0.74 -3.12; B 0.58 2.29 2.25; B 0.07 -2.02 2.69; B 3.34 -0.66 0.32; B -3.50 -0.24 -0.22; N 1.23 3.20 -1.09"}, "hops": [{"neighbours_at_the_top_Å": "B 2.40, N 2.44, N 2.50, N 2.50, B 2.56, B 2.58, B 2.62, B 2.64, N 2.71", "next_site_eV": 3.01, "neighbours_there_Å": "N 2.47, B 2.58, N 2.67, N 2.69, N 2.74", "guest_moves_Å": 8.5, "film's_largest_move_Å": 1.0, "lesser_sites_passed": 1}, {"top_eV": 5.53, "top_is": "the highest point of a pull or a band, as no saddle converged", "neighbours_at_the_top_Å": "B 2.37, N 2.47, N 2.61, N 2.65", "next_site_eV": 0.95, "neighbours_there_Å": "none (the nearest is N at 2.93)", "guest_moves_Å": 6.5, "film's_largest_move_Å": 1.0}], "film's_bonds_changed_at_the_end": {"made": {"B–N": 2}}, "lasting_change_in_the_film_eV": 0.33}}, "cell 2": {"search": "6 paths that a learned potential proposed, 290 pulls (5 of them drawing together atoms of the film that had lost a bond) and 6 bands met 24 sites and 22 converged saddles, in 11,731 force calls, until nothing was left to try.", "barrier_eV": {"r²SCAN": 2.96, "r²SCAN+rVV10": 2.96, "PBEsol": 2.34, "HSE06": 2.84, "DD-PBE0": 2.87}, "r²SCAN": {"lowest_site": {"film's_bonds_changed": {"broken": {"B–N": 2}, "made": {"B–N": 2}}, "neighbours_Å": "N 2.42, B 2.84", "guest's_Bader_charge_e": 0.69, "cell's_moment_μB": 0, "film's_strain_energy_eV": -2.3, "atoms_within_3.6_Å_of_the_guest_xyz": "N -0.66 -2.19 0.80; B -1.64 1.35 1.88; N 0.69 -0.69 -2.72; N -0.72 0.70 2.76; N 1.55 -2.58 -0.06; B 0.50 -2.94 0.90; B 0.01 0.54 -3.08; N -1.41 0.63 -2.82; B -0.17 -1.87 -2.64; N -2.82 0.51 1.59; B 2.14 -0.65 -2.41; B 1.82 2.09 1.83; N -1.40 2.69 1.49; B 1.62 -2.67 -1.45; N 1.06 3.11 1.12; B 3.40 0.35 0.63; B -2.70 -0.90 2.01; N 3.13 -0.97 1.22; B -2.23 -0.54 -2.64; B 0.52 0.69 3.45; N 2.99 1.57 1.15; B -1.81 -2.86 1.17; B 2.76 -2.20 0.63"}, "highest_top": {"distance_from_the_lowest_site_Å": 7.8, "film's_bonds_changed_since_then": {"made": {"B–N": 1}}, "neighbours_Å": "N 2.54, N 2.61, B 2.66, N 2.72, B 2.79, B 2.84", "guest's_Bader_charge_e": 0.67, "cell's_moment_μB": 0, "film's_strain_energy_eV": -1.92, "atoms_within_3.6_Å_of_the_guest_xyz": "N 1.86 -0.25 1.72; N 1.53 -0.06 -2.11; B 1.84 -1.29 -1.42; N -2.62 0.52 0.48; N -2.10 -0.13 -1.81; B -2.15 0.07 1.78; B -1.52 1.19 -2.08; B -2.76 -0.42 -0.58; N 0.59 1.98 2.02; B 0.97 -0.92 2.59; B 1.90 1.22 1.87; N -1.88 -1.33 1.86; B -2.44 1.88 0.11; B -0.30 1.14 2.85; B 2.68 -1.25 1.03; N 2.91 -1.17 -0.42; B 0.56 0.15 -3.14; N -2.06 2.23 -1.24; N -0.38 1.27 -3.01; B 2.39 1.11 -2.08; N 0.37 -2.22 2.49; N -1.73 1.05 2.74; N 1.30 -2.60 -1.86"}, "hops": [{"top_eV": 2.96, "neighbours_at_the_top_Å": "N 2.54, N 2.61, B 2.66, N 2.72, B 2.79, B 2.84", "next_site_eV": 1.89, "neighbours_there_Å": "N 2.60, N 2.69, B 2.70, N 2.72, B 2.74, B 2.75", "guest_moves_Å": 9.8, "film's_largest_move_Å": 1.0, "lesser_sites_passed": 2}, {"top_eV": 2.38, "neighbours_at_the_top_Å": "N 2.60, N 2.69, B 2.70, N 2.72, B 2.74, B 2.75", "next_site_eV": 2.13, "neighbours_there_Å": "N 2.44, B 2.45, N 2.67", "guest_moves_Å": 0.7, "film's_largest_move_Å": 1.0, "lesser_sites_passed": 1}], "film's_bonds_changed_at_the_end": {"made": {"B–N": 1}}, "lasting_change_in_the_film_eV": 0.0}}, "cell 3": {"search": "6 paths that a learned potential proposed, 599 pulls (82 of them drawing together atoms of the film that had lost a bond) and 12 bands met 120 sites and 38 converged saddles, in 30,702 force calls, of which the last 7,292 gained little or nothing.", "barrier_eV": {"r²SCAN": 5.22, "r²SCAN+rVV10": 5.2, "PBEsol": 4.71, "HSE06": 5.24, "DD-PBE0": 5.24}, "r²SCAN": {"lowest_site": {"film's_bonds_changed": {"broken": {"B–N": 4}, "made": {"B–N": 6}}, "neighbours_Å": "N 2.67", "guest's_Bader_charge_e": 0.74, "cell's_moment_μB": 0, "film's_strain_energy_eV": -3.27, "atoms_within_3.6_Å_of_the_guest_xyz": "N 1.19 -2.09 -1.16; N -1.00 -2.60 0.68; B 1.60 2.35 -0.87; N 1.89 2.25 0.59; N 2.14 1.31 -1.71; N -3.06 -0.24 0.61; B -1.91 -1.95 1.60; N -1.76 -0.81 2.56; N -1.57 2.46 -1.51; B 2.47 -1.49 -1.62; B -2.68 0.18 1.99; B 3.19 0.68 -0.88; N 1.42 -2.81 1.31; B 1.76 -2.94 -0.08; B 0.07 -3.06 1.58; N 3.32 -0.73 -0.68"}, "highest_top": {"distance_from_the_lowest_site_Å": 4.9, "film's_bonds_changed_since_then": {"broken": {"B–N": 1}}, "neighbours_Å": "N 2.31, N 2.36, B 2.45, B 2.48, N 2.65, B 2.65", "guest's_Bader_charge_e": 0.7, "cell's_moment_μB": 0, "film's_strain_energy_eV": -1.11, "atoms_within_3.6_Å_of_the_guest_xyz": "N 1.66 1.60 -0.21; N -0.77 2.04 -0.90; B 0.95 -2.26 -0.08; B -2.42 -0.52 -0.24; B 0.76 2.07 -1.18; N -0.21 -1.05 2.42; N 1.87 -1.65 0.90; B 1.18 -1.21 2.05; N -1.93 -1.75 -0.74; B -1.72 1.24 -1.77; N -2.56 -0.42 1.22; B -1.65 -0.78 2.34; N 1.43 -2.23 -1.46; N -2.86 0.46 -1.28; N -0.15 -3.14 0.40; B 3.06 -0.86 0.74; B 2.82 1.60 0.48; B -1.61 -2.90 0.08; B -1.90 -1.97 -2.15; N -1.22 1.20 -3.11"}, "hops": [{"top_eV": 5.22, "neighbours_at_the_top_Å": "N 2.31, N 2.36, B 2.45, B 2.48, N 2.65, B 2.65", "next_site_eV": 3.87, "neighbours_there_Å": "B 2.45, N 2.53, B 2.55, N 2.58, N 2.63, B 2.64, B 2.75", "guest_moves_Å": 5.9, "film's_largest_move_Å": 1.2, "lesser_sites_passed": 3}, {"top_eV": 4.06, "neighbours_at_the_top_Å": "B 2.47, B 2.50, B 2.57, N 2.58, N 2.61, N 2.63, B 2.70", "next_site_eV": 3.89, "neighbours_there_Å": "B 2.49, B 2.52, B 2.52, N 2.58, N 2.59, B 2.67", "guest_moves_Å": 0.1, "film's_largest_move_Å": 1.2}, {"top_eV": 4.22, "top_is": "the highest point of a pull or a band, as no saddle converged", "neighbours_at_the_top_Å": "N 2.47, N 2.60, N 2.68, B 2.75", "next_site_eV": 0.0, "neighbours_there_Å": "N 2.67", "guest_moves_Å": 6.8, "film's_largest_move_Å": 0.4}], "film's_bonds_changed_at_the_end": "none", "lasting_change_in_the_film_eV": 0.0}}}, "doubts": ["Some of these results are doubtful; see the notes after them."], "notes_on_the_results": {"doubts": ["In cell 3 a clearly lower chain goes 9.5 Å, so the barrier depends much on the distance that is asked."]}, "run_times": ["further relaxations at one charge, in r²SCAN at the searches' cutoff, in our DFT code, 3 runs (133 atoms): 37 to 63 s each on one H100.", "a stretch of the search for hops, in r²SCAN at the searches' cutoff, in our DFT code, 7 runs (133 atoms): 225 to 1,411 s each on one H100.", "searches for saddles and their ends with a learned potential, and not DFT, 6 runs (133 atoms): 152 to 465 s each on one shared H100.", "saddles from proposed paths, in r²SCAN at the searches' cutoff, in our DFT code, 3 runs (133 atoms): 162 to 180 s each on one H100.", "single points in r²SCAN, with the search for lower states, in our DFT code, 9 runs (132 to 133 atoms): 67 to 296 s each on 8 vCPUs (AMD EPYC 9755).", "single points in r²SCAN, then r²SCAN+rVV10, then PBEsol, with the search for lower states, in our DFT code, 6 runs (133 atoms): 66 to 163 s each on 8 vCPUs (AMD EPYC 9755).", "single points in HSE06, then DD-PBE0, with the search for lower states, in our DFT code, 6 runs (133 atoms): 14 to 42 s each on one H100.", "relaxations of the film with the guest taken out, in r²SCAN at the searches' cutoff, in our DFT code, 3 runs (132 atoms): 259 to 502 s each on 4 vCPUs (AMD EPYC 9755).", "bands that could complete a lower chain, in r²SCAN at the searches' cutoff, in our DFT code (133 atoms): 34 s on one H100."]}